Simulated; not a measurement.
{"formula": "SrAl2Si2", "space_group": "P6_3/mmc", "property": "optical response and colour of a metal", "method": {"name": "r²SCAN", "program": "dft", "known_error": "In our tests on 21 metals, its reflectance near 633 nm missed the measured one by 4 percentage points in the median, but by 19 to 28 in copper, TiN and AuAl₂, and in an earlier test by 38 in VN."}, "notes": ["The spectrum is that of independent particles, without local fields or spin–orbit coupling. The free electrons' damping isn't calculated, but taken as 0.1 eV. The transitions between bands are smeared by 0.1 eV, and their lifetimes, which would smooth peaks and dips, are left out.", "A reflectance is a flat surface's at normal incidence, and the colour is that of its mirror reflection in daylight. They and ε are means over polarisations. The film is free-standing and has that mean ε, and the sunlight is AM1.5G. The sphere is far smaller than the wavelength, and a value for a range is a mean over photon energy. The dip is the lowest clear local minimum from 390 to 750 nm, and its place is only rough."], "caution": "Some of these results are doubtful; see the notes after them.", "structure": {"cell": {"a": 4.187, "c": 14.917}, "sites": [["Sr", "2b", 0, 0, 0.25], ["Al", "4f", "1/3", "2/3", 0.0624], ["Si", "4f", "1/3", "2/3", 0.6105]], "relaxed_in": "r²SCAN", "starting_structure": "a calculated one from the Alexandria database"}, "values": {"unscreened_plasma_energy_of_free_electrons_eV": null, "polarisation_of_plasmon_and_onset": "none, as they are those of the mean ε", "lowest_plasmon_eV": null, "interband_onset_eV": null, "reflectance_percent": {"450 nm": 50, "550 nm": 44, "633 nm": 42, "650 nm": 41}, "permittivity_at_633_nm": {"ε1": 18, "ε2": 7.4}, "dip_in_reflectance": {"wavelength_nm": 740, "reflectance_percent": 39}, "interband_ε2": {"0.5 eV": 0.2, "0.75 eV": 0.45, "1 eV": 1.2, "1.25 eV": 8.0, "1.5 eV": 8.7, "2 eV": 7.8, "3 eV": 25, "5 eV": 11}, "colour_CIELAB": {"L*": 72, "a*": 0, "b*": -6, "C*": 6}, "sunlight_absorbed_by_an_opaque_piece_percent": 58, "daylight_through_a_10_nm_film_percent": 29, "width_of_hyperbolic_range_eV": 0.0, "absorption_of_a_small_sphere_in_water_um2_per_um3": {"400 to 700 nm": 5.7, "700 to 1350 nm": 1.8}, "mean_interband_ε2_from_800_to_2500_nm": 3.7}, "ground_state": {"method": "r²SCAN", "program": "dft", "energy_above_hull_meV_per_atom": 22, "magnetic_order": "none"}, "notes_on_the_results": {"notes": ["In this method it is a semimetal, whose few free carriers depend on how the Fermi level is smeared. Their plasma energy comes out about 1.3 eV, which is too rough to count as a value, and the plasmon gets none either.", "Up to 8 eV, the mean ε₂ of the transitions between bands has local peaks of 10 at 1.4 eV and 25 at 3.0 eV. It is already over 1 at 0.3 eV, the lowest energy that is looked at, so no onset is given. But it falls under 1 higher up. Counting only energies below 5 eV, it stays there longest from 0.33 eV, and that stretch ends at 0.95 eV.", "The absorption of a small sphere of it in water has no strong, clear peak between 0.5 and 5 eV, but rises to 39 μm² per μm³ by 5 eV. The sphere's plasmon needs ε₁ near −3.5 and a small ε₂.", "From 3.55 eV to 4.19 eV, ε₁ is negative for one polarisation and positive for another. But to count as hyperbolic it has to be larger in size than ε₂ in both, and no such range is 0.05 eV wide. Within that stretch it comes nearest at 4.04 eV, where ε is −4.8 + 19i across c and 5.4 + 21i along c.", "The remaining notes are on the crystal's structure and ground state.", "The crystal lies 22 meV per atom above another structure of this formula, one from the Materials Project in space group P-3m1.", "The ground state's bands, in r²SCAN, touch or overlap only slightly, and that functional can close a real gap."]}, "run_times": {"this_property": ["r²SCAN single point with independent-particle optics (10 atoms, 363 k-points, 99 bands, k·p interpolation between the k-points): 57 s on 4 vCPUs (Intel Xeon)."]}}